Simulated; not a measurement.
{"formula": "Fr2PbF6", "space_group": "P-3m1", "property": "band gap", "method": {"name": "HSE06, without phonons or spin–orbit coupling, but for the values that name the coupling", "program": "dft", "known_error": "In our tests on ten halides of Tl or Pb, HSE06 without spin–orbit coupling missed the measured gap by 0.3 eV on average, either way."}, "notes": ["The change that spin–orbit coupling makes to the gap is from HSE06 made self-consistent with it.", "The remaining notes are on the crystal's structure and ground state.", "Rough estimates, from structures that learned potentials relaxed, put some other structures of this formula higher, and DFT didn't calculate them.", "Nearly all the compounds of Fr from which the hull is built are copies of like elements' compounds, so a missing competing phase is likelier than usual."], "values": {"band_gap_eV": 5.6, "gap_type": "indirect, but nearly direct", "valence_top_at": "L", "conduction_bottom_at": "Γ", "least_direct_gap_eV": 5.61, "least_direct_gap_at": "Γ", "band_gap_with_spin_orbit_eV": 5.21, "gap_type_with_spin_orbit": "direct, or nearly so", "least_direct_gap_with_spin_orbit_eV": 5.21}, "structure": {"cell": {"a": 6.55, "c": 5.093}, "sites": [["Fr", "2d", "1/3", "2/3", 0.2976], ["Pb", "1a", 0, 0, 0], ["F", "6i", 0.1539, 0.8461, 0.7774]], "relaxed_in": "r²SCAN", "starting_structure": "a guess, made by putting other elements into another crystal's structure, with its cell estimated from like compounds, by learned potentials and a fit to DFT's volumes"}, "ground_state": {"method": "r²SCAN", "program": "dft", "energy_above_hull_meV_per_atom": 0, "band_gap_eV": 4.39, "band_gap_with_spin_orbit_eV": 4.11, "magnetic_order": "none"}, "run_times": {"this_property": ["HSE06 single point with band energies, 2 runs (9 atoms, 36 k-points): 7 s (bands at 1 k-point) and 11 s (bands at 3 k-points) on 16 vCPUs (AMD EPYC).", "HSE06+SOC single point with band energies (9 atoms, 36 k-points, bands at 1 k-point): 4.5 min on 32 vCPUs (Intel Xeon).", "Together these used 2.5 vCPU-hours."]}}